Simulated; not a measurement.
{"film": "organosilicate glass (SiCOH) with two methyl groups to three Si", "guest": "Pb", "method": "Plane-wave PAW DFT in our DFT code, at Γ, in fixed periodic cells with one added atom of the guest. Many starts were proposed by a learned potential, and r²SCAN found every structure here, with a cutoff of 330 eV, coarse grids and a held total spin. Energies are single points at those structures, with a free spin and the program's search for lower electronic states, in r²SCAN, r²SCAN+rVV10 and PBEsol at 570 eV, and in HSE06 and DD-PBE0 at 510 eV. (The cutoffs are smooth, and the program's warnings quote their upper ends, 10% higher.) Another method may prefer another site, spin or path than r²SCAN's. DD-PBE0 is PBE0 with 1/ε∞ of exact exchange, here 0.48. A full shell with a wide gap was tested for a magnetic state only in r²SCAN. There is no spin–orbit coupling, and no thermal or zero-point term. A cell's highest filled and lowest empty Kohn–Sham levels are given where they lie at the guest, shifted for its images, which can put them outside the gap.", "cells": "The film is modelled by 5 periodic cells, with no surface, which were chosen from 12 for a low energy and a wide gap. Each was built from chosen groups, with no dangling bond, by Wooten, Winer and Weaire's bond switching on our own rough springs, at a chosen 1.45 g/cm³, so its chemistry is assumed, and a deposited film has more defects. The learned potential PET-MAD-S 1.6 then relaxed each, with or without a brief anneal, and kept whichever of 50 or more local disturbances lowered it, and r²SCAN+rVV10 relaxed it to zero stress. This record uses 4 of them.", "check_against_measurements": "We found no measured energy of solution or charge level to check these against. Ten ions' bonds in silica, two silicate glasses and As₂Se₃ were a mean of 3.7% from those in X-ray absorption, and mostly too long, which missed our mark of 3%. The measured ions have compensating charges nearby, which these lack, and six are in a glass of another composition.", "known_errors": "Cells scatter by a median 0.14 eV, and in 10 trials another seed's first search moved the stablest energy by a mean of 0.15 eV (each about 6% of a typical one), and at worst by 0.65 eV. In cells four times as large, 9 energies at charge +1 moved by a mean of 0.02 eV (about 1%), 16 at +2 by 0.10 eV (2%), and 10 at higher charges by 0.25 eV (5%), and at worst by 0.53 eV. About a tenth of charged sites have a potential that is centred away from the guest, and can be further off. VASP's r²SCAN, at the same structures, differed from 21 energies of solution by a mean of 0.04 eV (1.5%). A search twice as hard found a site over 0.1 eV lower for 16 of 81 charges, and ended that much higher for 3. Real films have rarer and deeper sites, and other defects, than a few small cells do, and their density may differ.", "film_alone": {"atoms_in_a_cell": {"Si": 27, "C": 18, "O": 45, "H": 54}, "density_g_per_cm3": 1.6, "r²SCAN_permittivity_at_Γ_as_a_median_of_three_cells": {"static": 3.08, "optical": 2.09}, "gap_at_Γ_eV": {"r²SCAN": 6.3, "r²SCAN+rVV10": 6.16, "PBEsol": 5.66, "HSE06": 7.13, "DD-PBE0": 9.95}}, "definitions": "An energy of solution is that of moving one atom from its own crystal (fcc Pb, relaxed in each semilocal method on a dense mesh), or from the vacuum, to the lowest site found in a cell. Any electrons go to or from the middle of that method's gap. A real contact sets another Fermi level, and each eV higher adds the charge × 1 eV, so a negative energy needn't mean that the metal dissolves. A charge is the whole cell's, and needn't be the guest's oxidation state. Its images are corrected by Kumagai and Oba's scheme. Charges from 0 to +2 were tried. A learned potential relaxed over 100 starts in a cell, in its voids and its bonds, and at each charge r²SCAN relaxed the lowest few and some others. The guest replaces no atom, so a slow reaction with the film could end lower. A charge has values only if r²SCAN leaves no loose electron, hole or spin in the film in at least half of the cells, though the film's own bonds may take up or give a pair of electrons. A level under 0 or over the gap lies in a band. Two of the film's atoms count as bonded up to 0.33 Å over their covalent radii's sum, unless both are Si, Ge, B or P and they share two or more N, O or C neighbours. A bond is listed as broken or made only if their distance also changes by over 0.5 Å, and a metal's contacts with metals, Si or Ge aren't listed.", "stablest_charge_at_mid-gap": {"r²SCAN": "+1", "r²SCAN+rVV10": "+1", "PBEsol": "+1", "HSE06": "+1", "DD-PBE0": "+1"}, "its_mean_energy_of_solution_eV": {"from_its_crystal": {"r²SCAN": 1.99, "r²SCAN+rVV10": 1.83, "PBEsol": 2.3}, "from_the_free_atom": {"r²SCAN": -0.83, "r²SCAN+rVV10": -1.27, "PBEsol": -1.04, "HSE06": -0.8, "DD-PBE0": -1.04}}, "references'_moments_μB": {"the_free_atom": 2.0}, "mean_charge_levels_over_the_valence_edge_eV": {"r²SCAN": {"+2/+1": 1.98, "+1/0": 3.42}, "r²SCAN+rVV10": {"+2/+1": 2.01, "+1/0": 3.44}, "PBEsol": {"+2/+1": 1.94, "+1/0": 3.03}, "HSE06": {"+2/+1": 2.61, "+1/0": 4.11}, "DD-PBE0": {"+2/+1": 4.19, "+1/0": 5.88}}, "methods_agree_on": {"the_stablest_charge": true, "the_sign_from_its_crystal": true, "the_sign_from_the_free_atom": true}, "by_charge": {"0": {"mean_from_its_crystal_eV": {"r²SCAN": 2.26, "r²SCAN+rVV10": 2.19, "PBEsol": 2.5}, "mean_from_the_free_atom_eV": {"r²SCAN": -0.56, "r²SCAN+rVV10": -0.9, "PBEsol": -0.85, "HSE06": -0.26, "DD-PBE0": -0.13}, "r²SCAN_lowest_sites": {"cell 1": {"from_its_crystal_eV": 2.4, "film's_bonds_changed": {"broken": {"C–H": 1}}, "neighbours_Å": "H 1.85, C 2.35", "guest's_Bader_charge_e": 0.85, "cell's_moment_μB": 0, "highest_filled_level": {"over_the_film's_valence_edge_eV": 1.78, "share_on_the_guest": 0.32}, "lowest_empty_level": {"over_the_film's_valence_edge_eV": 4.95, "share_on_the_guest": 0.51}, "atoms_within_3.6_Å_of_the_guest_xyz": "H 1.78 -0.08 -0.49; C 0.53 -0.72 2.17; O 0.59 -2.69 0.28; H 1.97 1.65 1.09; H -0.41 -0.89 2.70; H 1.14 -0.01 2.71; H -2.55 -1.39 0.99; Si 1.37 -2.23 1.68; H 0.67 2.40 2.03; H -2.39 1.26 -1.85; H 0.35 2.50 -2.21; H 2.02 2.14 -1.70; H 1.25 1.19 -2.98; C 1.66 2.56 1.60; H -2.35 2.45 0.90"}, "cell 2": {"from_its_crystal_eV": 2.1, "film's_bonds_changed": {"broken": {"C–H": 1}}, "neighbours_Å": "H 1.87, C 2.35", "guest's_Bader_charge_e": 0.87, "cell's_moment_μB": 0, "highest_filled_level": {"over_the_film's_valence_edge_eV": 2.2, "share_on_the_guest": 0.37}, "lowest_empty_level": {"over_the_film's_valence_edge_eV": 5.78, "share_on_the_guest": 0.47}, "atoms_within_3.6_Å_of_the_guest_xyz": "H -1.54 -0.84 -0.65; C 1.16 -0.61 -1.96; O -1.18 2.13 -1.24; H 2.19 -0.72 -1.64; H 0.75 -1.59 -2.22; H 0.82 -2.30 1.59; H -0.41 -3.16 0.61; O -0.07 3.32 0.77; C 0.60 -3.21 1.01; H -1.43 -0.81 3.04; Si 1.01 0.58 -3.32; H 1.32 -3.26 0.20"}, "cell 3": {"from_its_crystal_eV": 2.26, "film's_bonds_changed": {"broken": {"C–H": 1}}, "neighbours_Å": "H 1.87, C 2.33", "guest's_Bader_charge_e": 0.86, "cell's_moment_μB": 0, "highest_filled_level": {"over_the_film's_valence_edge_eV": 2.13, "share_on_the_guest": 0.37}, "lowest_empty_level": {"over_the_film's_valence_edge_eV": 5.48, "share_on_the_guest": 0.51}, "atoms_within_3.6_Å_of_the_guest_xyz": "H 0.81 0.97 1.37; C -1.69 1.59 -0.21; O 1.83 1.55 -1.45; H -2.61 1.04 -0.01; H -1.55 2.34 0.57; H -0.97 -3.11 -0.27; H 3.02 -1.26 -0.18; Si -1.73 2.30 -1.87; H 2.37 -1.80 2.00"}, "cell 4": {"from_its_crystal_eV": 2.28, "film's_bonds_changed": {"broken": {"C–H": 1}}, "neighbours_Å": "H 1.86, C 2.40", "guest's_Bader_charge_e": 0.9, "cell's_moment_μB": 0, "highest_filled_level": {"over_the_film's_valence_edge_eV": 2.32, "share_on_the_guest": 0.36}, "lowest_empty_level": {"over_the_film's_valence_edge_eV": 6.19, "share_on_the_guest": 0.44}, "atoms_within_3.6_Å_of_the_guest_xyz": "H -0.44 -0.02 1.80; C -2.27 0.58 -0.51; O -0.59 -2.66 0.36; O -0.67 2.71 0.11; H -2.37 0.54 -1.60; H -2.96 -0.12 -0.03; Si -2.26 2.24 0.19; O 2.42 1.65 1.44; O -0.75 -2.30 -2.21; Si -1.39 -3.11 -1.00; O 0.41 -0.34 -3.53"}}}, "+1": {"mean_from_its_crystal_eV": {"r²SCAN": 1.99, "r²SCAN+rVV10": 1.83, "PBEsol": 2.3}, "mean_from_the_free_atom_eV": {"r²SCAN": -0.83, "r²SCAN+rVV10": -1.27, "PBEsol": -1.04, "HSE06": -0.8, "DD-PBE0": -1.04}, "r²SCAN_lowest_sites": {"cell 1": {"from_its_crystal_eV": 2.11, "charge_correction_in_that_eV": 0.5, "film's_bonds_changed": "none", "neighbours_Å": "O 2.60, O 2.72", "guest's_Bader_charge_e": 0.88, "cell's_moment_μB": 1.0, "guest's_Hirshfeld_moment_μB": 0.68, "highest_filled_level": {"over_the_film's_valence_edge_eV": 2.56, "share_on_the_guest": 0.57}, "lowest_empty_level": {"over_the_film's_valence_edge_eV": 4.18, "share_on_the_guest": 0.52}, "atoms_within_3.6_Å_of_the_guest_xyz": "O -1.56 -1.84 -0.97; O -0.03 2.72 -0.07; O 2.61 -0.44 -0.79; O -2.30 1.60 0.03; O 0.90 -2.16 -1.66; H -0.67 0.93 2.63; O 2.41 2.00 0.11; H 2.57 -0.52 1.90; Si -0.62 -2.33 -2.24; H 0.65 1.48 -2.91; H -1.10 1.59 -2.73; H 1.41 -0.05 3.14; Si -1.60 3.07 0.18; Si 2.43 -1.62 -1.93; O -3.40 -0.71 0.48"}, "cell 2": {"from_its_crystal_eV": 1.91, "charge_correction_in_that_eV": 0.48, "film's_bonds_changed": "none", "neighbours_Å": "O 2.59, O 2.67", "guest's_Bader_charge_e": 0.88, "cell's_moment_μB": 1.0, "guest's_Hirshfeld_moment_μB": 0.78, "highest_filled_level": {"over_the_film's_valence_edge_eV": 2.14, "share_on_the_guest": 0.67}, "lowest_empty_level": {"over_the_film's_valence_edge_eV": 3.73, "share_on_the_guest": 0.6}, "atoms_within_3.6_Å_of_the_guest_xyz": "O 2.08 -1.50 0.37; O -0.54 -0.38 2.59; H 0.70 2.64 1.14; O -1.82 1.76 2.10; O 2.79 -0.29 -1.80; H 2.72 0.61 2.01; O 0.97 0.88 -3.19; O 0.52 -2.66 2.15; Si 1.63 -2.95 1.02; O -3.24 1.49 -0.05"}, "cell 3": {"from_its_crystal_eV": 2.02, "charge_correction_in_that_eV": 0.49, "film's_bonds_changed": "none", "neighbours_Å": "O 2.67, O 2.68", "guest's_Bader_charge_e": 0.87, "cell's_moment_μB": 1.0, "guest's_Hirshfeld_moment_μB": 0.76, "highest_filled_level": {"over_the_film's_valence_edge_eV": 2.08, "share_on_the_guest": 0.65}, "lowest_empty_level": {"over_the_film's_valence_edge_eV": 3.56, "share_on_the_guest": 0.61}, "atoms_within_3.6_Å_of_the_guest_xyz": "O 1.74 -0.04 -2.02; O 0.21 -2.41 1.17; O -2.01 0.40 1.85; O -2.31 -1.98 0.91; H 2.32 -0.34 2.23; H -3.11 0.28 -1.04; O 1.90 2.44 -1.25; O 2.44 -2.40 -0.09; Si -3.15 -0.63 1.24; Si 1.83 -2.62 1.41; H -0.23 2.85 2.06; Si 2.81 1.24 -1.86"}, "cell 4": {"from_its_crystal_eV": 1.91, "charge_correction_in_that_eV": 0.49, "film's_bonds_changed": "none", "neighbours_Å": "O 2.69", "guest's_Bader_charge_e": 0.88, "cell's_moment_μB": 1.0, "guest's_Hirshfeld_moment_μB": 0.73, "highest_filled_level": {"over_the_film's_valence_edge_eV": 2.33, "share_on_the_guest": 0.64}, "lowest_empty_level": {"over_the_film's_valence_edge_eV": 3.68, "share_on_the_guest": 0.6}, "atoms_within_3.6_Å_of_the_guest_xyz": "O 0.06 0.03 -2.69; O -1.22 -2.31 0.85; O -1.48 -1.71 -1.61; O 1.56 1.74 1.52; H 3.21 -0.87 0.31; O -1.68 2.95 0.11; H -3.33 0.32 0.60; Si -0.85 -1.31 -3.07; Si -2.11 -2.69 -0.49"}}}, "+2": {"mean_from_its_crystal_eV": {"r²SCAN": 3.16, "r²SCAN+rVV10": 2.9, "PBEsol": 3.19}, "mean_from_the_free_atom_eV": {"r²SCAN": 0.35, "r²SCAN+rVV10": -0.2, "PBEsol": -0.15, "HSE06": 0.15, "DD-PBE0": -0.26}, "r²SCAN_lowest_sites": {"cell 1": {"from_its_crystal_eV": 3.09, "charge_correction_in_that_eV": 2.0, "film's_bonds_changed": "none", "neighbours_Å": "O 2.51, O 2.61", "guest's_Bader_charge_e": 1.56, "cell's_moment_μB": 0, "lowest_empty_level": {"over_the_film's_valence_edge_eV": 2.11, "share_on_the_guest": 0.56}, "atoms_within_3.6_Å_of_the_guest_xyz": "O -1.55 -1.31 -1.48; O 0.89 -1.47 -1.97; H 2.01 0.61 1.65; O -2.13 1.72 -0.26; O 0.19 2.72 -0.41; O 2.47 0.30 -1.19; H 0.23 1.63 2.38; O 0.12 -1.55 2.64; Si -0.56 -1.85 -2.71; O 1.84 -2.66 1.03; C 2.54 -0.14 2.25; H -1.46 1.24 2.84; O -3.43 -0.47 0.06; Si 2.44 -0.96 -2.28; Si -1.38 3.19 -0.19; Si 1.73 -1.80 2.43; H 0.73 1.60 -3.06"}, "cell 2": {"from_its_crystal_eV": 3.21, "charge_correction_in_that_eV": 1.94, "film's_bonds_changed": "none", "neighbours_Å": "O 2.41, O 2.44", "guest's_Bader_charge_e": 1.53, "cell's_moment_μB": 0, "lowest_empty_level": {"over_the_film's_valence_edge_eV": 2.22, "share_on_the_guest": 0.52}, "atoms_within_3.6_Å_of_the_guest_xyz": "O -1.73 -1.34 1.01; O 1.66 -1.77 -0.22; O -1.19 -1.03 -2.24; O -0.04 -0.53 2.72; O -0.47 1.92 -1.99; H 2.34 0.72 1.56; H 2.91 0.91 -0.12; C 3.08 0.39 0.82; O -2.80 0.78 -1.48; Si -1.55 -1.20 2.68; H -1.95 2.60 0.69; H 0.82 3.28 0.01; Si 1.32 -2.80 -1.50; Si 3.09 -1.45 0.62; Si -2.08 2.24 -1.74; O 1.15 -1.83 -2.78; Si -2.81 -0.73 -2.07"}, "cell 3": {"from_its_crystal_eV": 3.14, "charge_correction_in_that_eV": 2.02, "film's_bonds_changed": "none", "neighbours_Å": "O 2.51, O 2.58, O 2.58, O 2.64", "guest's_Bader_charge_e": 1.55, "cell's_moment_μB": 0, "lowest_empty_level": {"over_the_film's_valence_edge_eV": 2.43, "share_on_the_guest": 0.54}, "atoms_within_3.6_Å_of_the_guest_xyz": "O -1.01 0.54 2.23; O -0.02 2.56 -0.27; O 0.42 -1.48 2.07; O 2.17 1.50 0.17; H 0.30 1.04 -2.54; O -2.48 0.16 -1.38; O 0.77 -3.12 0.18; O 2.79 -0.20 -1.60; Si -0.18 -0.49 3.23; Si 1.60 2.91 -0.51; O -2.30 2.34 0.93; H -2.92 -1.07 1.42; C -0.54 1.01 -3.23; Si 3.45 0.52 -0.27; H 2.99 -1.32 1.33; Si -1.56 3.20 -0.24; Si -2.18 1.37 -2.49"}, "cell 4": {"from_its_crystal_eV": 3.2, "charge_correction_in_that_eV": 1.96, "film's_bonds_changed": "none", "neighbours_Å": "O 2.43, O 2.54, O 2.57, O 2.63, O 2.71", "guest's_Bader_charge_e": 1.52, "cell's_moment_μB": 0, "lowest_empty_level": {"over_the_film's_valence_edge_eV": 2.64, "share_on_the_guest": 0.54}, "atoms_within_3.6_Å_of_the_guest_xyz": "O 0.30 0.02 2.41; O -1.61 -1.95 0.19; O 2.46 -0.74 0.21; O 0.76 -2.49 -0.32; O 2.07 1.73 -0.19; O -2.51 0.19 1.20; O 0.41 2.51 1.59; H -0.67 2.84 -1.20; Si 2.32 -2.12 -0.68; Si -0.75 -3.05 -0.71; Si -0.02 1.63 2.86; Si 1.29 3.08 0.32; Si 3.30 0.70 0.20; Si -2.97 -1.38 0.94"}}}}, "doubts": ["The cells are too small for a higher charge, which may be stabler."], "run_times": ["the guest's starting places, by geometry alone, 4 runs: 18 to 22 s each on 4 vCPUs (Intel Xeon).", "relaxations with a learned potential, and not DFT, 24 runs (145 atoms): 6 to 42 s each on one shared H100.", "relaxations at each charge, in r²SCAN at the searches' cutoff, in our DFT code, 4 runs (145 atoms): 1,939 to 5,059 s each on 8 vCPUs (AMD EPYC, Intel Xeon).", "single points in r²SCAN, then r²SCAN+rVV10, then PBEsol, with the search for lower states, in our DFT code, 16 runs (144 to 145 atoms): 49 to 435 s each on 8 vCPUs (AMD EPYC, Intel Xeon).", "single points in HSE06, then DD-PBE0, with the search for lower states, in our DFT code, 4 runs (144 atoms): 18 to 22 s each on one H200.", "single points in HSE06, then DD-PBE0, with the search for lower states, in our DFT code, 12 runs (145 atoms): 15 to 40 s each on one H100.", "relaxations of the film with the guest taken out, in r²SCAN at the searches' cutoff, in our DFT code, 4 runs (144 atoms): 254 to 1,221 s each on 4 vCPUs (AMD EPYC, Intel Xeon).", "single points in r²SCAN, with the search for lower states, in our DFT code (144 atoms): 47 s on 8 vCPUs (AMD EPYC).", "the free atom in r²SCAN, in our DFT code (1 atoms): 520 s on 8 vCPUs (AMD EPYC).", "the free atom in r²SCAN+rVV10, in our DFT code (1 atoms): 533 s on 8 vCPUs (AMD EPYC).", "the free atom in PBEsol, in our DFT code (1 atoms): 472 s on 8 vCPUs (AMD EPYC).", "the free atom in HSE06, in our DFT code (1 atoms): 110 s on 8 vCPUs (AMD EPYC).", "the free atom in DD-PBE0, in our DFT code (1 atoms): 151 s on 8 vCPUs (Intel Xeon).", "the guest's own crystal, relaxed in r²SCAN, in our DFT code (1 atoms): 16 s on 8 vCPUs (AMD EPYC).", "the guest's own crystal, relaxed in r²SCAN+rVV10, in our DFT code (1 atoms): 16 s on 8 vCPUs (AMD EPYC).", "the guest's own crystal, relaxed in PBEsol, in our DFT code (1 atoms): 12 s on 8 vCPUs (AMD EPYC)."]}